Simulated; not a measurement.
{"formula": "Sc4MgPd2Zn", "space_group": "R-3m", "property": "relaxed structure and formation energy", "method": {"name": "r²SCAN", "program": "dft", "known_error": "On alloys and other crystals with few anions or none in our tests, it missed measured formation enthalpies by 0.05 eV per atom and volumes by 1.5% on average. Its competing phases and elements may have used any of our builds. Put on one zero, their energies agreed within 0.13 meV per atom in nine of ten, but about one magnetic run in fifty ended in another state."}, "notes": ["A learned potential took the relaxation's first steps, and DFT finished it. No distortion of lower symmetry was looked for, except any that an order of spins or orbitals brings, so the crystal may be unstable against one.", "The hull is built from a list of measured and predicted phases of these elements, in the same method. Most of those were relaxed by a learned potential and then loosely by DFT, which in a few left the potential's cell as it was.", "In our tests the cohesive energies of 22 transition metals missed by 0.4 eV per atom on average, and a compound carries its elements' errors in proportion.", "The states at the Fermi level are averaged over about 0.1 eV.", "A label such as Sc1 counts that element's sites, in the structure's order.", "Our list of phases has no other structure of this formula, so none was compared."], "structure": {"cell": {"a": 4.746, "c": 23.393}, "sites": [["Sc", "6c", 0, 0, 0.1298], ["Sc", "6c", 0, 0, 0.3803], ["Mg", "3a", 0, 0, 0], ["Pd", "6c", 0, 0, 0.2557], ["Zn", "3b", 0, 0, 0.5]], "relaxed_in": "r²SCAN", "before_relaxation": {"source": "a calculated one from the Alexandria database", "space_group": "R-3m", "cell": {"a": 4.765, "c": 23.467}, "sites": [["Sc", "6c", 0, 0, 0.1294], ["Sc", "6c", 0, 0, 0.3799], ["Mg", "3a", 0, 0, 0], ["Pd", "6c", 0, 0, 0.2553], ["Zn", "3b", 0, 0, 0.5]]}}, "values": {"formation_energy_eV_per_atom": -0.538, "energy_above_hull_meV_per_atom": 45, "cohesive_energy_eV_per_atom": 3.97, "band_gap_eV": 0.0, "states_at_fermi_level_per_eV_per_atom": 0.63, "unenhanced_sommerfeld_coefficient_mJ_per_K2_per_mol_of_atoms": 1.49, "density_g_per_cm3": 5.27, "volume_Å3_per_atom": 19.01, "magnetic_order": "none", "dimensions_of_bonding": 3, "is_polar": false, "nearest_neighbours_Å": {"Sc–Zn": 2.8, "Sc–Pd": 2.83, "Sc–Mg": 2.95}, "neighbours": {"Sc1": "3 Zn at 2.87 Å, 4 Pd (1 at 2.95 and 3 at 3.00 Å), 1 Mg at 3.04 Å and 6 Sc (3 at 3.24 and 3 at 3.36 Å)", "Sc2": "1 Zn at 2.80 Å, 4 Pd (3 at 2.83 and 1 at 2.91 Å), 3 Mg at 2.95 Å and 6 Sc (3 at 3.36 and 3 at 3.51 Å)", "Mg": "8 Sc (6 at 2.95 and 2 at 3.04 Å) and 6 Pd at 3.29 Å", "Pd": "8 Sc at 2.83 to 3.00 Å and 3 Mg at 3.29 Å", "Zn": "8 Sc (2 at 2.80 and 6 at 2.87 Å) [cube]"}, "shortest_distances_of_other_pairs_Å": {"Pd–Zn": 3.44}, "lowest_mixture_of_other_formulas": [{"formula": "Sc3Pd2Zn", "space_group": "P4/mmm", "share_of_atoms": 0.412, "formation_energy_eV_per_atom": -0.746, "structure_is_from": "OQMD"}, {"formula": "Sc5Mg4Pd2", "space_group": "Pbam", "share_of_atoms": 0.344, "formation_energy_eV_per_atom": -0.387, "structure_is_by_analogy": true}, {"formula": "Sc4PdZn3", "space_group": "P4/mmm", "share_of_atoms": 0.15, "formation_energy_eV_per_atom": -0.535, "structure_is_from": "Alexandria"}, {"formula": "Sc2Pd", "space_group": "Fd-3m", "share_of_atoms": 0.094, "formation_energy_eV_per_atom": -0.662, "structure_is_from": "the Materials Project"}], "energy_above_that_mixture_meV_per_atom": 45}, "notes_on_the_results": {"notes": ["The formation energy is relative to hcp Sc (ferromagnetic in r²SCAN, unlike the real metal; the moments lower that metal by about 40 meV per Sc atom), hcp Mg, fcc Pd (ferromagnetic in r²SCAN, unlike the real metal; the moments lower that metal by about 10 meV per Pd atom) and hcp Zn.", "No lower state came from starting with parallel or opposed spins."]}, "run_times": {"relaxation_and_ground_state": ["The learned potential PET-MAD, first guess at the structure, which DFT may not use (8 atoms): 11 s on 4 vCPUs (AMD EPYC).", "r²SCAN single point, 9 runs (8 atoms): from 8 s (64 k-points, spin-polarised) to 23 s (256 k-points, spin-polarised, light settings) on 4 vCPUs (AMD EPYC), summing to 2.3 min.", "r²SCAN single point, 2 runs (16 atoms, 128 k-points, spin-polarised, light settings): 9 to 11 s each on 16 vCPUs (AMD EPYC).", "r²SCAN relaxation (8 atoms, 256 k-points, 4 steps): 14 s on 4 vCPUs (AMD EPYC).", "r²SCAN single point with band energies (8 atoms, 338 k-points, bands at 154 k-points): 8 s on 16 vCPUs (AMD EPYC).", "Together these used 18 vCPU-minutes."]}}